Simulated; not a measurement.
{"formula": "NiAgZn2", "space_group": "P4/mmm", "property": "optical response and colour of a metal", "method": {"name": "r²SCAN", "program": "dft", "known_error": "In our tests on 21 metals, its reflectance near 633 nm missed the measured one by 4 percentage points in the median, but by 19 to 28 in copper, TiN and AuAl₂, and in an earlier test by 38 in VN."}, "notes": ["The spectrum is that of independent particles, without local fields or spin–orbit coupling. The free electrons' damping isn't calculated, but taken as 0.1 eV. The transitions between bands are smeared by 0.1 eV, and their lifetimes, which would smooth peaks and dips, are left out.", "A reflectance is a flat surface's at normal incidence, and the colour is that of its mirror reflection in daylight. They and ε are means over polarisations. The film is free-standing and has that mean ε, and the sunlight is AM1.5G. The sphere is far smaller than the wavelength, and a value for a range is a mean over photon energy. The dip is the lowest clear local minimum from 390 to 750 nm, and its place is only rough.", "r²SCAN puts the filled d bands of Ag too high, so any transitions from them begin too low, in a true metal by some tenths of an eV. These are the figures of the magnetic order that is given, and can change much with that order. The plasma energy and colour can be far off if the moments are false.", "The lowest plasmon is taken as the first energy at which ε₁ rises through zero with an ε₂ under 2, or under 5 if that zero is sharp. The strongest peak of energy loss can lie far higher. Over 8 eV ε₁ often grazes zero, so the plasmon can be many eV wide, and another zero could have counted. Its energy hasn't been tested against measurement."], "caution": "The crystal's structure or ground state is in some doubt; see the notes after the results.", "structure": {"cell": {"a": 2.793, "c": 6.961}, "sites": [["Ni", "1a", 0, 0, 0], ["Ag", "1b", 0, 0, 0.5], ["Zn", "2h", 0.5, 0.5, 0.216]], "relaxed_in": "r²SCAN", "starting_structure": "a calculated one from the Alexandria database"}, "values": {"unscreened_plasma_energy_of_free_electrons_eV": 7.67, "least_unscreened_plasma_energy_over_polarisations_eV": 7.26, "polarisation_of_plasmon_and_onset": "along c", "lowest_plasmon_eV": 10.48, "interband_onset_eV": null, "reflectance_percent": {"450 nm": 42, "550 nm": 53, "633 nm": 68, "650 nm": 69}, "permittivity_at_633_nm": {"ε1": -9.3, "ε2": 9.1}, "dip_in_reflectance": {"wavelength_nm": 490, "reflectance_percent": 37}, "interband_ε2": {"0.5 eV": 21, "0.75 eV": 13, "1 eV": 11, "1.25 eV": 9.7, "1.5 eV": 9.6, "2 eV": 7.9, "3 eV": 14, "5 eV": 6.4}, "plasmonic_quality_−ε1/ε2_at_633_nm": 1.0, "colour_CIELAB": {"L*": 78, "a*": 11, "b*": 13, "C*": 17}, "sunlight_absorbed_by_an_opaque_piece_percent": 30, "daylight_through_a_10_nm_film_percent": 45, "width_of_hyperbolic_range_eV": 0.0, "absorption_of_a_small_sphere_in_water_um2_per_um3": {"400 to 700 nm": 23, "700 to 1350 nm": 4.1}, "mean_interband_ε2_from_800_to_2500_nm": 12}, "ground_state": {"method": "r²SCAN", "program": "dft", "energy_above_hull_meV_per_atom": 31, "magnetic_order": "ferromagnetic", "kind_of_order_is_decided_in_this_method": false}, "notes_on_the_results": {"notes": ["The free electrons' plasma energy is 7.67 eV (7.3 across c and 8.4 along c). The plasmon is given for light polarised along c, where the crystal conducts best. That polarisation's ε₁ first rises through zero at 2.44 eV, but with an ε₂ of 9.2 that is too damped to count as a plasmon. The lowest zero that is sharp, or has little loss, is the plasmon at 10.48 eV.", "Up to 8 eV, the mean ε₂ of the transitions between bands has a local peak of 14 at 3.1 eV. For light polarised along c, the ε₂ of the transitions between bands is already over 1 at 0.3 eV, the lowest energy that is looked at, so no onset is given. A clear window, in which it stays under 1 just above the plasmon, is looked for only where the plasmon lies under 5 eV.", "At 633 nm, depending on the polarisation, it reflects 67% across c and 69% along c, a contrast of 2 points.", "Between 0.5 and 5 eV, a small sphere of it in water absorbs with its most prominent peak at 2.34 eV, where its cross-section for each volume is 34 μm² per μm³ and ε is −2.9 + 6.6i for the polarisation that absorbs most. By 5 eV that cross-section has risen further, to 76. The sphere's plasmon needs ε₁ near −3.5 and a small ε₂.", "From 2.75 eV to 3.11 eV, ε₁ is negative for one polarisation and positive for another, and that is the widest of several such stretches. But to count as hyperbolic it has to be larger in size than ε₂ in both, and no such range is 0.05 eV wide. Within that stretch it comes nearest at 2.93 eV, where ε is 2.5 + 12i across c and −3.2 + 16i along c.", "The remaining notes are on the crystal's structure and ground state.", "The magnetic order is undecided, since the lowest states are too close to rank with confidence. DFT often gives a metal weak moments that the real one lacks, so this one's may not be real."]}, "run_times": {"this_property": ["r²SCAN single point with independent-particle optics (4 atoms, 3,888 k-points, 55 bands, k·p interpolation between the k-points, spin-polarised): 2.1 min on 4 vCPUs (AMD EPYC)."]}}